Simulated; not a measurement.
{"formula": "Al2O3", "crystal": "Al2O3", "space_group": "R-3c", "property": "how much a point defect lowers the lattice thermal conductivity", "of": {"defect": "Ge on Al's site", "site": "12c (0, 0, 0.1482)", "charge": 1, "unpaired_electrons": 0, "guest's_distance_from_that_site_in_r²SCAN_Å": 0.01, "masses_amu": {"Ge": 72.6, "Al": 27.0}, "1e20_per_cm3_as_percent_of_the_atoms": 0.085}, "series": ["Defects on Al's site in Al2O3, at a charge of +1, as scatterers of heat", "Ge on Al's site in Al2O3, at each charge, as a scatterer of heat", "Ge on Al's site in different crystals, at a charge of +1, as a scatterer of heat"], "method": {"programs": "VASP 6.6.1 for the forces, phono3py 4.13 for three-phonon scattering and the Boltzmann equation, FourPhonon 1.3 for four-phonon scattering, and our own scripts for the sum over the three lowest branches, isotope scattering (by Tamura's formula), relaxations, force constants and T-matrix", "steps": ["The defect's spin and starting structure were taken from a separate search of ours in VASP, among several structures. By that search's energies in r²SCAN, set against HSE06's band edges, this is its stable charge for Fermi levels from 0 to 5.64 eV above the valence-band top, in a gap of 8.11 eV.", "It was relaxed in r²SCAN in supercells of 80 and 160 sites, and from r²SCAN's structure in HSE06 and in PBEsol in 80, each at that method's own lattice constants, in a uniform background charge. Its distances and stretching constants are given for the large supercell in r²SCAN, and for the small one in the other two.", "In each of those, force constants were calculated for the guest and its first neighbours, and for any far-moved or spin-bearing atoms and their neighbours, by moves of ±0.02 Å, with symmetry used for equivalent atoms. In r²SCAN's small supercell that was done for the nearest 11 atoms, out to about the second neighbours, and every method takes the outer ones' part from there. HSE06 and PBEsol take the change from the small supercell to the large one from r²SCAN. Further out, to about 8 Å, the change in the force constants comes from the defect's strain and the pure crystal's third-order constants.", "Each phonon's rate of scattering is the T-matrix's, which holds to all orders for one defect in an endless crystal (after Mingo and others, 2010). It's averaged over the defect's orientations, multiplied by the concentration, and added to the phonon's other rates. A rate that is given for a frequency is a weighted mean over the phonons within about 12% of it, each scaled to it as the fourth power (or within about 20% and as the square, for the pure crystal's). So near a sharp resonance it can be far from the rate at that very frequency. Mass and bonds interfere, so their separate parts don't add up to the whole. A resonance here is a frequency at which one scattering channel's phase shift rises through an odd multiple of π/2, where that channel scatters as strongly as it can. It may be sharp or very broad, and is counted only if the shift goes on by at least 0.1π before it falls back. The shifts are found with the crystal's spectrum smoothed over about 0.2% of its highest frequency, so a resonance that needs a sharper feature of that spectrum, such as a flat band's edge, isn't counted. In 200 tests on coarser grids of frequencies and wavevectors, 96% gave the same result within 3%. In the others the lowest resonance moved by up to 60%, or was found on only one grid.", "The pure crystal was relaxed in each method, at 0 K and with no thermal expansion. HSE06's was relaxed in r²SCAN with the hybrid's change in the forces and stress added, as found in a supercell of 80 atoms.", "Its harmonic force constants come from moving each atom by ±0.02 Å, in r²SCAN in a supercell of 160 atoms. HSE06's and PBEsol's are those, plus the method's own difference from r²SCAN in 80 atoms. Each supercell has one k-point, away from Γ, and a cutoff of 420 eV. The dipoles' long-range part has VASP's Born charges in PBEsol, and the electronic permittivity in r²SCAN from our DFT code. It's multiplied by 1.01 in HSE06 and 0.92 in PBEsol, as fitted to their distant force constants.", "Its third- and fourth-order constants were fitted to the forces in small, randomly shaken supercells, in r²SCAN and in PBEsol. HSE06 has no fit of its own. It takes r²SCAN's, with the third order multiplied by 0.99, the ratio of the two methods' cubic forces in one shaken supercell.", "The conductivity is the lattice's alone, with three-phonon, four-phonon and natural isotope scattering, and is a mean over directions unless one is named. Relaxation times were summed over a mesh of 2,535 wavevectors, except in the three lowest branches, which our own script summed over 6,000 distinct ones that crowd towards Γ. There the three- and four-phonon rates are interpolated, with the three-phonon ones near Γ calculated on meshes two and four times as fine. For longer waves than were calculated, both are taken to fall as the square of the frequency. What the full solution of the Boltzmann equation adds to the relaxation times' result was taken from a mesh of 441 wavevectors, and the tunnelling between branches was added."], "known_error": "This method missed our pass mark against measurements at 300 K. For 11 impurities that give few free carriers, r²SCAN's added thermal resistivity is typically off by a factor of 1.6, either way, where the mark was 1.5. The worst three are off by 2.5 to 3, and the conductivity itself typically by 22%. Of 21 pairs of their samples that differ clearly, 15 are in the right order. A twelfth impurity gave no result. No oxide is in that check. It's much worse for dopants that give free carriers. For five in Si, 3C-SiC and GaN, the measured added resistivity is typically four times r²SCAN's, and can be far more, probably because the carriers' own scattering is left out. So these values aren't those of a crystal with that many free carriers. The change in the force constants is cut off beyond the nearest atoms, in every method alike. Against r²SCAN's own forces for a frozen sound wave, on ten dopants, that put the bonds' part of the scattering off by about 10% in the middle of the acoustic band, and by a typical factor of 1.5 (2.7 at worst) at the lowest frequencies tested, either way. Against published calculations of 12 defects, r²SCAN's added resistivity is within 40% for nine. For three shallow dopants it's about two to four times smaller than theirs, which we haven't explained."}, "results": {"r²SCAN": {"mean_conductivity_at_300_K_without_free_carriers_W_per_m_K": {"pure": 38.8, "1e17 per cm³": 38.8, "1e18 per cm³": 38.8, "1e19 per cm³": 38.2, "1e20 per cm³": 33.8, "1e21 per cm³": 21.4}, "defects_per_cm3_that_lower_it_by": {"a tenth": 7.1e+19, "half": "over 1e21"}, "with_1e20_defects_per_cm3": {"fall_at_300_K_percent": 13, "added_thermal_resistivity_at_300_K_m_K_per_kW": 3.8, "conductivity_at_300_K_with_part_of_the_scattering_W_per_m_K": {"the change of mass alone": 33.5, "the change of the bonds alone": 37.9}, "other_conductivities_W_per_m_K": {"across c, at 300 K": {"pure": 38.9, "with_defects": 34.1}, "along c, at 300 K": {"pure": 38.7, "with_defects": 33.2}, "at 200 K": {"pure": 76.0, "with_defects": 59.7}, "at 400 K": {"pure": 26.5, "with_defects": 24.1}, "at 600 K": {"pure": 16.7, "with_defects": 15.8}, "with boundaries that limit free paths to 20 nm, at 300 K": {"pure": 13.3, "with_defects": 12.1}, "with boundaries that limit free paths to 100 nm, at 300 K": {"pure": 22.5, "with_defects": 19.4}, "with boundaries that limit free paths to 1000 nm, at 300 K": {"pure": 32.2, "with_defects": 27.5}}, "below_which_half_of_the_heat_is_carried_by_relaxation_times_at_300_K": {"frequency_THz": {"pure": 5.1}, "free_path_nm": {"pure": 53}}, "mean_scattering_rates_of_phonons_at_300_K_per_ns": {"2 THz": {"by_the_defects": 0.24, "by_their_mass_alone": 0.24, "by_their_bonds_alone": 0.012, "in_the_pure_crystal": 33}, "3 THz": {"by_the_defects": 1.5, "by_their_mass_alone": 1.6, "by_their_bonds_alone": 0.082, "in_the_pure_crystal": 75}, "4 THz": {"by_the_defects": 6.8, "by_their_mass_alone": 8.0, "by_their_bonds_alone": 0.34, "in_the_pure_crystal": 130}, "6 THz": {"by_the_defects": 110, "by_their_mass_alone": 140, "by_their_bonds_alone": 2.8, "in_the_pure_crystal": 260}, "8 THz": {"by_the_defects": 91, "by_their_mass_alone": 88, "by_their_bonds_alone": 12, "in_the_pure_crystal": 360}, "12 THz": {"by_the_defects": 68, "by_their_mass_alone": 39, "by_their_bonds_alone": 47, "in_the_pure_crystal": 350}}}, "lowest_resonance": "none up to 15 THz, below which over 90% of the pure crystal's heat is carried", "the_guest's_neighbours": [{"to": "3 O", "distance_Å": 1.85, "stretching_constant_eV_per_Å2": 11.5}, {"to": "3 O", "distance_Å": 1.96, "stretching_constant_eV_per_Å2": 4.5}], "Al's_neighbours_in_the_pure_crystal": [{"to": "3 O", "distance_Å": 1.85, "stretching_constant_eV_per_Å2": 6.7}, {"to": "3 O", "distance_Å": 1.97, "stretching_constant_eV_per_Å2": 1.5}], "principal_stiffnesses_against_moving_that_atom_alone_eV_per_Å2": {"Ge": [29.5, 33.8, 33.8], "Al in the pure crystal": [20.3, 23.0, 23.0]}}, "HSE06": {"mean_conductivity_at_300_K_without_free_carriers_W_per_m_K": {"pure": 36.7, "1e17 per cm³": 36.7, "1e18 per cm³": 36.6, "1e19 per cm³": 36.1, "1e20 per cm³": 32.1, "1e21 per cm³": 20.6}, "defects_per_cm3_that_lower_it_by": {"a tenth": 7.6e+19, "half": "over 1e21"}, "with_1e20_defects_per_cm3": {"fall_at_300_K_percent": 12, "added_thermal_resistivity_at_300_K_m_K_per_kW": 3.8, "conductivity_at_300_K_with_part_of_the_scattering_W_per_m_K": {"the change of mass alone": 31.9, "the change of the bonds alone": 35.8}, "other_conductivities_W_per_m_K": {"across c, at 300 K": {"pure": 36.7, "with_defects": 32.4}, "along c, at 300 K": {"pure": 36.6, "with_defects": 31.7}, "at 200 K": {"pure": 71.3, "with_defects": 56.6}, "at 400 K": {"pure": 25.2, "with_defects": 23.0}, "at 600 K": {"pure": 15.9, "with_defects": 15.1}, "with boundaries that limit free paths to 20 nm, at 300 K": {"pure": 12.9, "with_defects": 11.7}, "with boundaries that limit free paths to 100 nm, at 300 K": {"pure": 21.5, "with_defects": 18.7}, "with boundaries that limit free paths to 1000 nm, at 300 K": {"pure": 30.5, "with_defects": 26.3}}, "below_which_half_of_the_heat_is_carried_by_relaxation_times_at_300_K": {"frequency_THz": {"pure": 5.1}, "free_path_nm": {"pure": 51}}, "mean_scattering_rates_of_phonons_at_300_K_per_ns": {"2 THz": {"by_the_defects": 0.24, "by_their_mass_alone": 0.25, "by_their_bonds_alone": 0.014, "in_the_pure_crystal": 35}, "3 THz": {"by_the_defects": 1.5, "by_their_mass_alone": 1.7, "by_their_bonds_alone": 0.091, "in_the_pure_crystal": 80}, "4 THz": {"by_the_defects": 7.2, "by_their_mass_alone": 8.5, "by_their_bonds_alone": 0.38, "in_the_pure_crystal": 140}, "6 THz": {"by_the_defects": 110, "by_their_mass_alone": 140, "by_their_bonds_alone": 3.3, "in_the_pure_crystal": 280}, "8 THz": {"by_the_defects": 88, "by_their_mass_alone": 84, "by_their_bonds_alone": 14, "in_the_pure_crystal": 380}, "12 THz": {"by_the_defects": 68, "by_their_mass_alone": 38, "by_their_bonds_alone": 49, "in_the_pure_crystal": 380}}}, "lowest_resonance": "none up to 15 THz, below which over 90% of the pure crystal's heat is carried", "the_guest's_neighbours": [{"to": "3 O", "distance_Å": 1.85, "stretching_constant_eV_per_Å2": 11.3}, {"to": "3 O", "distance_Å": 1.95, "stretching_constant_eV_per_Å2": 4.4}], "Al's_neighbours_in_the_pure_crystal": [{"to": "3 O", "distance_Å": 1.85, "stretching_constant_eV_per_Å2": 6.4}, {"to": "3 O", "distance_Å": 1.97, "stretching_constant_eV_per_Å2": 1.4}], "principal_stiffnesses_against_moving_that_atom_alone_eV_per_Å2": {"Ge": [29.5, 33.7, 33.7], "Al in the pure crystal": [19.9, 22.7, 22.7]}}, "PBEsol": {"mean_conductivity_at_300_K_without_free_carriers_W_per_m_K": {"pure": 35.9, "1e17 per cm³": 35.9, "1e18 per cm³": 35.8, "1e19 per cm³": 35.3, "1e20 per cm³": 31.3, "1e21 per cm³": 19.9}, "defects_per_cm3_that_lower_it_by": {"a tenth": 7.3e+19, "half": "over 1e21"}, "with_1e20_defects_per_cm3": {"fall_at_300_K_percent": 13, "added_thermal_resistivity_at_300_K_m_K_per_kW": 4.1, "conductivity_at_300_K_with_part_of_the_scattering_W_per_m_K": {"the change of mass alone": 31.2, "the change of the bonds alone": 35.0}, "other_conductivities_W_per_m_K": {"across c, at 300 K": {"pure": 36.1, "with_defects": 31.7}, "along c, at 300 K": {"pure": 35.5, "with_defects": 30.5}, "at 200 K": {"pure": 69.5, "with_defects": 54.9}, "at 400 K": {"pure": 24.7, "with_defects": 22.5}, "at 600 K": {"pure": 15.6, "with_defects": 14.7}, "with boundaries that limit free paths to 20 nm, at 300 K": {"pure": 12.7, "with_defects": 11.5}, "with boundaries that limit free paths to 100 nm, at 300 K": {"pure": 21.2, "with_defects": 18.3}, "with boundaries that limit free paths to 1000 nm, at 300 K": {"pure": 29.9, "with_defects": 25.7}}, "below_which_half_of_the_heat_is_carried_by_relaxation_times_at_300_K": {"frequency_THz": {"pure": 5.0}, "free_path_nm": {"pure": 49}}, "mean_scattering_rates_of_phonons_at_300_K_per_ns": {"2 THz": {"by_the_defects": 0.27, "by_their_mass_alone": 0.27, "by_their_bonds_alone": 0.015, "in_the_pure_crystal": 36}, "3 THz": {"by_the_defects": 1.8, "by_their_mass_alone": 1.9, "by_their_bonds_alone": 0.097, "in_the_pure_crystal": 81}, "4 THz": {"by_the_defects": 8.6, "by_their_mass_alone": 9.9, "by_their_bonds_alone": 0.4, "in_the_pure_crystal": 140}, "6 THz": {"by_the_defects": 120, "by_their_mass_alone": 140, "by_their_bonds_alone": 3.6, "in_the_pure_crystal": 280}, "8 THz": {"by_the_defects": 82, "by_their_mass_alone": 77, "by_their_bonds_alone": 14, "in_the_pure_crystal": 360}, "12 THz": {"by_the_defects": 64, "by_their_mass_alone": 35, "by_their_bonds_alone": 47, "in_the_pure_crystal": 380}}}, "lowest_resonance": "none up to 15 THz, below which over 90% of the pure crystal's heat is carried", "the_guest's_neighbours": [{"to": "3 O", "distance_Å": 1.87, "stretching_constant_eV_per_Å2": 10.6}, {"to": "3 O", "distance_Å": 1.97, "stretching_constant_eV_per_Å2": 4.2}], "Al's_neighbours_in_the_pure_crystal": [{"to": "3 O", "distance_Å": 1.86, "stretching_constant_eV_per_Å2": 6.4}, {"to": "3 O", "distance_Å": 1.97, "stretching_constant_eV_per_Å2": 1.6}], "principal_stiffnesses_against_moving_that_atom_alone_eV_per_Å2": {"Ge": [27.2, 31.3, 31.3], "Al in the pure crystal": [19.0, 21.7, 21.7]}}}, "agreement": "At 300 K, 1e20 of these defects per cm³ lower the mean conductivity by 13% in r²SCAN, 12% in HSE06 and 13% in PBEsol. So the methods agree closely on the added resistivity, whose largest value is 1.06 times the smallest. Beside that of the Al that it replaces, the guest's mean stiffness is 47% higher in r²SCAN, 49% higher in HSE06 and 44% higher in PBEsol. In every method the change of mass alone scatters more than that of the bonds. None of them has a resonance in the range that was searched.", "structure": {"host": {"cell_in_Å": {"r²SCAN": {"a": 4.754, "c": 12.98}, "HSE06": {"a": 4.751, "c": 12.973}, "PBEsol": {"a": 4.773, "c": 13.008}}, "sites_in_r²SCAN": [["Al", "12c", 0.0, 0.0, 0.1482], ["O", "18e", 0.3063, 0.0, 0.25]], "starting_structure": "a measured one from the Crystallography Open Database"}, "the_guest's_place_in_r²SCAN_as_fractions_of_the_cell": [0.0, 0.0, 0.149], "nearby_atoms_in_r²SCAN_in_Å_from_the_guest_with_x_along_a_and_y_in_the_plane_of_a_and_b": [["Ge", 0.0, 0.0, 0.0], ["O", 0.91, 1.38, -0.84], ["O", -1.65, 0.09, -0.84], ["O", 0.74, -1.48, -0.84], ["O", 1.45, 0.02, 1.31], ["O", -0.74, 1.25, 1.31], ["O", -0.71, -1.27, 1.31], ["Al", 0.0, 0.0, 2.7], ["Al", -2.42, 1.4, 0.47], ["Al", 0.0, -2.79, 0.47], ["Al", 2.42, 1.4, 0.47]]}, "notes": {"on all the methods": ["These values are for this defect alone, spread at random, with no clusters or precipitates. The higher concentrations may be far more than the crystal can dissolve.", "A charged defect comes with free carriers or with other defects that balance its charge, and their own scattering is left out, as is any heat that carriers conduct. For a shallow dopant, the free carriers can scatter more than the dopant does.", "The charge's pull on the ions is included only within the supercell. In 16 tests in r²SCAN, carrying it on to 11 Å by Coulomb's law typically raised the added resistivity by about 10% (from −4 to +21%), so it's probably a little low here, unless other charges screen that pull. The rates at the lowest frequencies typically rose by half, and at most nearly threefold, while some others fell. In 56 more tests it moved the lowest resonance by over 10% in about a tenth, and at most by a factor of two.", "Spin–orbit coupling is left out.", "In r²SCAN, the added resistivity at 1e20 per cm³ changes by 0.3% without the finest mesh of wavevectors, by relaxation times, and by 2.2% if the second neighbours' own force constants come from the strain alone.", "One of the pure crystal's shear moduli can be found from its long waves in two ways, which elasticity requires to agree. As speeds of sound, they differ by 7% in r²SCAN, probably from errors in the supercell's most distant force constants. ", "The pure crystal's own force constants and scattering rates were calculated once beforehand, in 304 core-hours, which the runs below leave out.", "VASP prints its BRMIX warning once in a charged cell's first, rough run, since that starts from neutral atoms' density. That one is harmless."]}, "run_times": ["r²SCAN relaxation in VASP, 2 runs (80 to 160 atoms): 177 to 573 s each on 16 vCPUs (Intel Xeon).", "r²SCAN force constants in VASP, 3 runs (80 to 160 atoms): 963 to 1,566 s each on 16 vCPUs (AMD EPYC, Intel Xeon).", "the change in the force constants, and the supercell's stability, 4 runs: 2 to 3 s each on 4 vCPUs (AMD EPYC).", "the T-matrix, and the Boltzmann equation in phono3py, 3 runs: 174 to 280 s each on 16 vCPUs (AMD EPYC, Intel Xeon).", "the scattering's phase shifts, for any resonances, 3 runs: 65 to 77 s each on 16 vCPUs (AMD EPYC).", "HSE06 relaxation in VASP (80 atoms): 593 s on 16 vCPUs (AMD EPYC).", "HSE06 force constants in VASP (80 atoms): 3,967 s on 16 vCPUs (AMD EPYC).", "PBEsol relaxation in VASP (80 atoms): 94 s on 16 vCPUs (AMD EPYC).", "PBEsol force constants in VASP (80 atoms): 366 s on 16 vCPUs (AMD EPYC)."]}